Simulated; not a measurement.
{"material": "amorphous Si₀.₆Hf₀.₄O₁.₄₅N₀.₃₆ on monolayer WS₂", "family": "amorphous insulators on monolayer channels", "design": {"channel": "WS2", "host": "Si", "guest": "Hf", "share": 0.4, "nitrogen": 0.2}, "what": "one periodic stack of amorphous Si₀.₆Hf₀.₄O₁.₄₅N₀.₃₆ and monolayer WS₂, with two interfaces", "formula": "Hf17W12H8N16O66S24Si26", "method": "A stack is periodic, with one perfect trigonal prismatic sheet of 12 formula units between the two faces of a film of the insulator. The film was melted and quenched alone by the learned potential PET-MAD, with every mass set to 25 u, and four hydrogens on each face, which extra anions balance (two H₂O in an oxide). Restraints kept it within 21 Å, the anions apart, and each hydrogen on an anion near its face. That potential, with D3's dispersion, laid the sheet on the film and set the stack's height. Then r²SCAN+rVV10 relaxed its atoms for up to about eight steps at Γ, and r²SCAN at one other k-point lined up the sheet and the film's middle by the potentials at their atoms. The insulator's edges are medians over 6 cells of the glass alone, which PET-MAD quenched and r²SCAN relaxed. They are from PBE0 with 1/ε∞ of exact exchange, in one snapshot of PET-MAD's zero-point and 300 K vibrations. The sheet is cut from the 2H crystal, as r²SCAN+rVV10 relaxes that. Its edges are the free sheet's in HSE06, each moved as spin–orbit coupling moves r²SCAN's. The code is our DFT code, but for the crystal, the spin–orbit shifts and the glass's ε∞, which are VASP's.", "check_against_measurements": {"summary": "This method failed its check, against 20 barriers for holes by photoemission on MoS₂ and WS₂ of one or more layers. A change of insulator was 1.31 eV off (root mean square), where 0.5 was allowed and predicting no change gives 1.28. The values were 1.0 eV off, and the worst, one each of TiO₂ and ZnO, 2.5 eV. Three changes of channel on silica were 0.95 eV off, against 0.57. Six conduction edges by internal photoemission were from 0.4 eV too low to 1.4 eV too high. These figures are from before hydrogen was tethered to the anions in the melt. The channel's gap, which the barrier for electrons subtracts, is unchecked, as are the density, the permittivity and the bonds.", "properties": {}}, "caveats": ["The barriers rest on the dipoles of the film's faces, which the potential and the assumed amount of hydrogen set, and the standard errors leave that out. The potential feels no long-range field, and nothing keeps a film unpolarised. So a stack's barriers are for the film's middle, between faces whose own can differ by 2 eV. An insulator that is grown on a sheet may meet it quite differently, and its screening of the sheet's gap isn't included.", "A stack has a gap if r²SCAN gives it over 0.3 eV at its one k-point. The others are averaged in, and the mean is unsound if they are the majority.", "By our own rule, a cell is partly crystallised if its cations' strongest Bragg peak is over half a perfect crystal's. Glassy ones have 0.15 to 0.4 of it, and some lie between.", "The hybrid's gaps of these glasses can miss those of real films by about 2 eV either way. Silica's is 9.9 eV against a measured 8.9 (Afanas'ev and Stesmans, 2000).", "The quick quench leaves defects in some films, such as molecules of water, or silicon with under four anions."], "against_photoemission": "This very pair wasn't compared. In the check's SiO₂ on monolayer WS₂, the barrier for holes is 0.97 eV above one group's measured value. In the check's SiO₂ on multilayer WS₂, the insulator's conduction edge over the channel's valence edge is 0.59 eV above one group's measured value, and the barrier for holes is 0.85 eV above one group's measured value. Nitrogen moves the valence edge, and this design may miss by another amount.", "this_stack": {"electron_barrier_ev": 2.512, "hole_barrier_ev": 1.699, "r2scan_gap_at_one_k_point_ev": 2.33}, "mean_of_all_stacks": {"electron_barrier_ev": 1.906, "hole_barrier_ev": 2.307, "percent_with_a_gap": 93.75}, "partly_crystallised": false, "strongest_bragg_peak_of_the_cations": 0.153, "closest_pair_across_without_hydrogen": {"atoms": "S–O", "angstrom": 2.9}, "hydrogens_on_no_anion": 0, "oxygens_with_two_or_more_hydrogens": 0, "silicons_with_under_four_anions": 1, "quench_ps": 13.8, "structure_from_learned_potential": {"lattice_angstrom": [[10.97, 0.0, 0.0], [-5.485, 9.5, 0.0], [0.0, 0.0, 25.515]], "sites_fractional": [["W", 0.1368, 0.6295, 0.0576], ["S", 0.8044, 0.2968, 0.9955], ["S", 0.802, 0.296, 0.1184], ["W", 0.3026, 0.9625, 0.0559], ["S", 0.9717, 0.6284, 0.9959], ["S", 0.9696, 0.6309, 0.1182], ["W", 0.1364, 0.1295, 0.0569], ["S", 0.8011, 0.7941, 0.9953], ["S", 0.8045, 0.7969, 0.1176], ["W", 0.3034, 0.4627, 0.0576], ["S", 0.9692, 0.1303, 0.9967], ["S", 0.9694, 0.1288, 0.1185], ["W", 0.4699, 0.7963, 0.0572], ["S", 0.136, 0.462, 0.9969], ["S", 0.1367, 0.4628, 0.1189], ["W", 0.4703, 0.297, 0.0565], ["S", 0.1365, 0.9637, 0.9948], ["S", 0.136, 0.9621, 0.1171], ["W", 0.6359, 0.6287, 0.0571], ["S", 0.3033, 0.2972, 0.9961], ["S", 0.3038, 0.2954, 0.1182], ["W", 0.8029, 0.9629, 0.0568], ["S", 0.469, 0.629, 0.9963], ["S", 0.47, 0.6302, 0.1185], ["W", 0.6371, 0.1308, 0.0564], ["S", 0.3027, 0.794, 0.9959], ["S", 0.3043, 0.7988, 0.1182], ["W", 0.8036, 0.4629, 0.0569], ["S", 0.4699, 0.1305, 0.9949], ["S", 0.4691, 0.1291, 0.1162], ["W", 0.9703, 0.7957, 0.0559], ["S", 0.6371, 0.4635, 0.9953], ["S", 0.6361, 0.4622, 0.1181], ["W", 0.969, 0.2961, 0.0577], ["S", 0.6365, 0.9633, 0.9957], ["S", 0.6367, 0.9645, 0.1177], ["N", 0.7933, 0.071, 0.266], ["N", 0.2576, 0.0372, 0.7421], ["N", 0.3075, 0.1301, 0.4132], ["O", 0.4203, 0.5313, 0.5587], ["O", 0.8926, 0.9002, 0.2703], ["O", 0.5974, 0.2053, 0.2234], ["O", 0.2919, 0.909, 0.3633], ["O", 0.7864, 0.5219, 0.6857], ["O", 0.7119, 0.3032, 0.6307], ["O", 0.7797, 0.9228, 0.5454], ["O", 0.689, 0.9589, 0.7977], ["O", 0.9857, 0.1885, 0.5873], ["Si", 0.3602, 0.0103, 0.5311], ["Si", 0.2452, 0.9522, 0.4186], ["O", 0.5255, 0.1351, 0.3572], ["N", 0.684, 0.0224, 0.643], ["O", 0.7326, 0.274, 0.4441], ["O", 0.9957, 0.7903, 0.7136], ["N", 0.9604, 0.7347, 0.6084], ["N", 0.4942, 0.8634, 0.4031], ["Si", 0.2716, 0.1269, 0.2501], ["Hf", 0.5802, 0.3295, 0.6795], ["Si", 0.061, 0.8006, 0.5528], ["Si", 0.3807, 0.6554, 0.5571], ["N", 0.3749, 0.1755, 0.5268], ["Si", 0.9847, 0.8531, 0.656], ["Si", 0.4525, 0.0427, 0.8413], ["Hf", 0.0245, 0.6466, 0.4264], ["Si", 0.6892, 0.2729, 0.7868], ["O", 0.5133, 0.9491, 0.2995], ["Hf", 0.4699, 0.9431, 0.6332], ["O", 0.7513, 0.1732, 0.5294], ["O", 0.858, 0.8883, 0.6512], ["Si", 0.6237, 0.7874, 0.8051], ["O", 0.3407, 0.1872, 0.3063], ["O", 0.7043, 0.8348, 0.4399], ["O", 0.3054, 0.2907, 0.7811], ["Hf", 0.9801, 0.0677, 0.5293], ["O", 0.57, 0.2196, 0.7423], ["O", 0.918, 0.6817, 0.8801], ["Hf", 0.6665, 0.1533, 0.2834], ["Hf", 0.8095, 0.5203, 0.6029], ["O", 0.0383, 0.9235, 0.5272], ["Si", 0.2642, 0.1299, 0.7959], ["O", 0.6007, 0.7708, 0.8725], ["N", 0.3241, 0.8095, 0.6975], ["O", 0.0189, 0.6638, 0.7907], ["O", 0.2685, 0.3729, 0.3898], ["Si", 0.8255, 0.1004, 0.7759], ["O", 0.974, 0.3321, 0.3908], ["O", 0.1817, 0.6994, 0.8689], ["Hf", 0.3763, 0.7255, 0.859], ["O", 0.3652, 0.1256, 0.8423], ["O", 0.5172, 0.3737, 0.3734], ["N", 0.4562, 0.7694, 0.5056], ["O", 0.3626, 0.9025, 0.8058], ["O", 0.6905, 0.4575, 0.5268], ["O", 0.0437, 0.365, 0.2929], ["Hf", 0.0668, 0.2267, 0.4096], ["O", 0.7511, 0.4391, 0.7956], ["Hf", 0.6682, 0.9403, 0.4942], ["N", 0.4487, 0.7017, 0.7885], ["Hf", 0.7932, 0.7646, 0.8791], ["Si", 0.017, 0.6243, 0.8546], ["Si", 0.4207, 0.2035, 0.3612], ["Si", 0.2805, 0.0935, 0.6796], ["O", 0.9138, 0.9643, 0.8894], ["O", 0.4943, 0.0144, 0.5598], ["O", 0.3463, 0.2677, 0.6807], ["Si", 0.4307, 0.4519, 0.4042], ["N", 0.0207, 0.6554, 0.5153], ["Si", 0.3674, 0.7935, 0.4563], ["O", 0.1348, 0.0036, 0.648], ["O", 0.7991, 0.3313, 0.318], ["Hf", 0.0052, 0.1728, 0.2792], ["N", 0.8903, 0.1242, 0.4636], ["O", 0.9874, 0.406, 0.4904], ["O", 0.6839, 0.8402, 0.3357], ["Si", 0.7381, 0.8973, 0.2764], ["Hf", 0.8191, 0.6175, 0.756], ["O", 0.2193, 0.666, 0.4373], ["Si", 0.8493, 0.2528, 0.4762], ["O", 0.8149, 0.5738, 0.4239], ["O", 0.5469, 0.4664, 0.7294], ["Hf", 0.4884, 0.3998, 0.5503], ["O", 0.5935, 0.4572, 0.6167], ["Si", 0.6014, 0.7871, 0.3904], ["N", 0.6274, 0.7882, 0.2293], ["O", 0.0797, 0.8461, 0.4209], ["O", 0.3169, 0.0404, 0.2171], ["Si", 0.7566, 0.9405, 0.6775], ["O", 0.1622, 0.2011, 0.4793], ["O", 0.8647, 0.054, 0.7214], ["Si", 0.962, 0.4088, 0.3372], ["Hf", 0.8168, 0.2066, 0.6025], ["O", 0.2089, 0.5727, 0.5531], ["O", 0.4594, 0.9475, 0.8922], ["O", 0.9448, 0.4434, 0.5872], ["Hf", 0.4167, 0.6893, 0.7081], ["O", 0.0181, 0.5687, 0.354], ["O", 0.3002, 0.5325, 0.8863], ["O", 0.1088, 0.0465, 0.8211], ["O", 0.9444, 0.4576, 0.8692], ["O", 0.1584, 0.1696, 0.2357], ["O", 0.9495, 0.1594, 0.819], ["O", 0.027, 0.1127, 0.3476], ["O", 0.5111, 0.6149, 0.3893], ["O", 0.1298, 0.229, 0.8959], ["O", 0.4196, 0.1029, 0.6516], ["O", 0.2324, 0.8907, 0.5682], ["O", 0.8063, 0.2352, 0.766], ["Hf", 0.6658, 0.4089, 0.4493], ["N", 0.7472, 0.7336, 0.8006], ["Si", 0.0506, 0.5269, 0.5369], ["O", 0.615, 0.1663, 0.8367], ["Si", 0.4548, 0.9509, 0.356], ["O", 0.6252, 0.7991, 0.7028], ["Si", 0.3186, 0.2182, 0.471], ["Hf", 0.2026, 0.8311, 0.7501], ["O", 0.4284, 0.7415, 0.6136], ["N", 0.4534, 0.3949, 0.4648], ["N", 0.3403, 0.9365, 0.4691], ["O", 0.311, 0.4797, 0.7098], ["Si", 0.3769, 0.3864, 0.7289], ["Si", 0.0262, 0.102, 0.8574], ["H", 0.499, 0.1401, 0.2133], ["H", 0.5794, 0.6831, 0.2347], ["H", 0.8995, 0.8536, 0.2394], ["H", 0.5578, 0.8129, 0.214], ["H", 0.5363, 0.9917, 0.9171], ["H", 0.2341, 0.5063, 0.915], ["H", 0.1996, 0.3194, 0.8816], ["H", 0.9979, 0.4119, 0.862]]}, "structure_after_r2scan": {"lattice_angstrom": [[10.97, 0.0, 0.0], [-5.485, 9.5, 0.0], [0.0, 0.0, 25.515]], "sites_fractional": [["W", 0.1369, 0.6013, 0.0571], ["S", 0.8047, 0.2692, 0.995], ["S", 0.8023, 0.268, 0.1186], ["W", 0.3028, 0.9344, 0.0558], ["S", 0.9711, 0.6002, 0.9951], ["S", 0.9703, 0.6026, 0.1181], ["W", 0.1368, 0.1012, 0.0569], ["S", 0.8005, 0.7663, 0.9947], ["S", 0.8046, 0.7682, 0.1177], ["W", 0.3034, 0.4344, 0.0573], ["S", 0.9695, 0.1022, 0.9965], ["S", 0.9694, 0.1004, 0.1189], ["W", 0.4704, 0.7683, 0.057], ["S", 0.1358, 0.4335, 0.9963], ["S", 0.1366, 0.4347, 0.119], ["W", 0.4706, 0.2691, 0.0569], ["S", 0.1368, 0.9359, 0.9941], ["S", 0.136, 0.933, 0.1176], ["W", 0.6359, 0.6003, 0.057], ["S", 0.304, 0.2686, 0.9957], ["S", 0.3039, 0.2677, 0.1186], ["W", 0.803, 0.9351, 0.0568], ["S", 0.4695, 0.6005, 0.9958], ["S", 0.4701, 0.6015, 0.1187], ["W", 0.6374, 0.1025, 0.0562], ["S", 0.3035, 0.7664, 0.9951], ["S", 0.3037, 0.7694, 0.1183], ["W", 0.8037, 0.435, 0.0568], ["S", 0.4701, 0.1038, 0.9952], ["S", 0.4697, 0.0999, 0.1167], ["W", 0.9706, 0.7679, 0.0556], ["S", 0.6371, 0.435, 0.9951], ["S", 0.6372, 0.4348, 0.1187], ["W", 0.9693, 0.2678, 0.0575], ["S", 0.6367, 0.9349, 0.9951], ["S", 0.6371, 0.9367, 0.1181], ["N", 0.7891, 0.0831, 0.2674], ["N", 0.2602, 0.0441, 0.7417], ["N", 0.3063, 0.1383, 0.4131], ["O", 0.4226, 0.5402, 0.5586], ["O", 0.8925, 0.9188, 0.2691], ["O", 0.6029, 0.2225, 0.2223], ["O", 0.29, 0.9169, 0.3629], ["O", 0.7852, 0.531, 0.6855], ["O", 0.7148, 0.3133, 0.6315], ["O", 0.782, 0.9323, 0.5458], ["O", 0.6884, 0.9647, 0.7987], ["O", 0.9902, 0.1993, 0.588], ["Si", 0.3612, 0.0176, 0.5306], ["Si", 0.2442, 0.9597, 0.4185], ["O", 0.5236, 0.1429, 0.3573], ["N", 0.6858, 0.032, 0.6425], ["O", 0.7296, 0.2767, 0.4455], ["O", 0.9969, 0.7992, 0.7141], ["N", 0.962, 0.7428, 0.6091], ["N", 0.4913, 0.8695, 0.402], ["Si", 0.2721, 0.1396, 0.2498], ["Hf", 0.5806, 0.3373, 0.6798], ["Si", 0.0627, 0.8096, 0.5535], ["Si", 0.3815, 0.6634, 0.5567], ["N", 0.3749, 0.1824, 0.5266], ["Si", 0.9852, 0.8612, 0.6565], ["Si", 0.4539, 0.0498, 0.8412], ["Hf", 0.0248, 0.6538, 0.4269], ["Si", 0.6914, 0.2798, 0.7869], ["O", 0.5102, 0.9585, 0.2984], ["Hf", 0.4714, 0.9513, 0.6324], ["O", 0.7548, 0.1845, 0.5317], ["O", 0.8586, 0.8964, 0.6514], ["Si", 0.6225, 0.7924, 0.8043], ["O", 0.3419, 0.1976, 0.3061], ["O", 0.7047, 0.8496, 0.4411], ["O", 0.3027, 0.2952, 0.7811], ["Hf", 0.983, 0.0777, 0.5303], ["O", 0.5748, 0.2254, 0.7413], ["O", 0.9141, 0.6806, 0.8778], ["Hf", 0.6619, 0.1646, 0.2839], ["Hf", 0.8095, 0.5281, 0.6021], ["O", 0.0417, 0.9335, 0.5279], ["Si", 0.2639, 0.1348, 0.7957], ["O", 0.5978, 0.7712, 0.8719], ["N", 0.3252, 0.8177, 0.697], ["O", 0.0209, 0.6652, 0.7889], ["O", 0.2697, 0.3848, 0.39], ["Si", 0.8262, 0.1054, 0.777], ["O", 0.9732, 0.3413, 0.3916], ["O", 0.1826, 0.7099, 0.8679], ["Hf", 0.3777, 0.7334, 0.8582], ["O", 0.3662, 0.1324, 0.8422], ["O", 0.5176, 0.3825, 0.3738], ["N", 0.4565, 0.777, 0.5053], ["O", 0.3647, 0.91, 0.8055], ["O", 0.6889, 0.463, 0.5268], ["O", 0.0403, 0.3727, 0.2931], ["Hf", 0.0674, 0.2375, 0.41], ["O", 0.7523, 0.4457, 0.7952], ["Hf", 0.6687, 0.9528, 0.4967], ["N", 0.448, 0.7089, 0.7872], ["Hf", 0.7898, 0.7642, 0.8784], ["Si", 0.0179, 0.628, 0.8528], ["Si", 0.4196, 0.2123, 0.3615], ["Si", 0.2815, 0.1006, 0.6793], ["O", 0.9117, 0.963, 0.8896], ["O", 0.497, 0.0219, 0.5586], ["O", 0.3458, 0.2741, 0.6806], ["Si", 0.4319, 0.4624, 0.4048], ["N", 0.0202, 0.6639, 0.5161], ["Si", 0.3675, 0.801, 0.4559], ["O", 0.1351, 0.0117, 0.6478], ["O", 0.7958, 0.3393, 0.3198], ["Hf", 0.0022, 0.1807, 0.2796], ["N", 0.8923, 0.1343, 0.4652], ["O", 0.9863, 0.4171, 0.4902], ["O", 0.6868, 0.8533, 0.3368], ["Si", 0.7349, 0.9096, 0.277], ["Hf", 0.8219, 0.625, 0.7555], ["O", 0.2186, 0.6729, 0.4379], ["Si", 0.8499, 0.2612, 0.4775], ["O", 0.8144, 0.5763, 0.4251], ["O", 0.5441, 0.4719, 0.7296], ["Hf", 0.4883, 0.4067, 0.5506], ["O", 0.593, 0.463, 0.6165], ["Si", 0.603, 0.7986, 0.3912], ["N", 0.6232, 0.7935, 0.2313], ["O", 0.0787, 0.8527, 0.4213], ["O", 0.3217, 0.0599, 0.2149], ["Si", 0.7563, 0.9481, 0.6773], ["O", 0.1622, 0.2097, 0.4797], ["O", 0.8634, 0.06, 0.7218], ["Si", 0.9595, 0.4165, 0.3378], ["Hf", 0.8233, 0.2198, 0.6042], ["O", 0.2096, 0.5795, 0.553], ["O", 0.4623, 0.9552, 0.8922], ["O", 0.9474, 0.4531, 0.5878], ["Hf", 0.4165, 0.6945, 0.7067], ["O", 0.0185, 0.5773, 0.3543], ["O", 0.2951, 0.5398, 0.8863], ["O", 0.109, 0.0482, 0.8215], ["O", 0.9503, 0.4619, 0.8679], ["O", 0.1575, 0.1809, 0.2362], ["O", 0.9507, 0.1619, 0.82], ["O", 0.0263, 0.1237, 0.3482], ["O", 0.5166, 0.6256, 0.3905], ["O", 0.1278, 0.2266, 0.8979], ["O", 0.4203, 0.1104, 0.6508], ["O", 0.2351, 0.8982, 0.5685], ["O", 0.8112, 0.2433, 0.7682], ["Hf", 0.6633, 0.4121, 0.4493], ["N", 0.7468, 0.7394, 0.7998], ["Si", 0.0516, 0.5364, 0.5373], ["O", 0.6162, 0.1742, 0.837], ["Si", 0.4523, 0.9579, 0.3553], ["O", 0.6244, 0.8063, 0.7021], ["Si", 0.318, 0.2265, 0.4712], ["Hf", 0.2046, 0.8372, 0.75], ["O", 0.4292, 0.7496, 0.6132], ["N", 0.4523, 0.4031, 0.4651], ["N", 0.3406, 0.9445, 0.4687], ["O", 0.3078, 0.4846, 0.7097], ["Si", 0.3742, 0.3917, 0.729], ["Si", 0.0254, 0.102, 0.8582], ["H", 0.5039, 0.1593, 0.2122], ["H", 0.5896, 0.6906, 0.2382], ["H", 0.901, 0.8746, 0.2379], ["H", 0.5378, 0.8028, 0.2233], ["H", 0.5446, 0.0008, 0.9145], ["H", 0.2113, 0.5105, 0.907], ["H", 0.1961, 0.3188, 0.8845], ["H", 0.9853, 0.4075, 0.8506]]}, "definitions": "The barrier for holes is the channel's valence edge less the insulator's, and that for electrons is the insulator's conduction edge less the channel's. By our own rule, the glass's valence edge passes over one filled level for every 20 anions, which in oxides usually puts it 0.2 to 0.7 eV under the highest, and with nitrogen can put it further. Its conduction edge passes over up to as many empty levels that are spread over fewer than ten atoms.", "run_times": ["r²SCAN and HSE06 on the channel in our DFT code, 2 runs (3 to 12 atoms): 22 to 28 s each on 16 vCPUs (AMD EPYC, Intel Xeon).", "melt, quench and vibrations of the glass with PET-MAD, 6 runs (113 atoms): 1,573 to 2,464 s each on 4 vCPUs (AMD EPYC, Intel Xeon).", "r²SCAN relaxation of the glass in our DFT code, 6 runs (113 atoms): 252 to 396 s each on 16 vCPUs (AMD EPYC).", "levels of the glass in our DFT code, once with HSE06 and twice with dielectric-dependent PBE0, 6 runs (113 atoms): 564 to 727 s each on 16 vCPUs (AMD EPYC, Intel Xeon).", "melt and quench of the film with PET-MAD, 16 runs (133 atoms): 2,089 to 2,672 s each on 4 vCPUs (AMD EPYC).", "relaxation of the sheet on the film with PET-MAD and D3, 16 runs (169 atoms): 329 to 897 s each on 4 vCPUs (AMD EPYC).", "r²SCAN+rVV10 relaxation of the stack in our DFT code, 16 runs (169 atoms): 70 to 171 s each on 16 vCPUs (AMD EPYC, Intel Xeon)."]}